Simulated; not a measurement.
{"material": "amorphous Ti₀.₇Hf₀.₃O₁.₇₁N₀.₁₉ on InGaP₂", "family": "amorphous insulators on silicon, germanium and other cubic channels", "design": {"channel": "InGaP2", "host": "Ti", "guest": "Hf", "share": 0.3, "nitrogen": 0.1}, "what": "one periodic stack of amorphous Ti₀.₇Hf₀.₃O₁.₇₁N₀.₁₉ and InGaP₂(001), with two interfaces", "formula": "Ga24Hf14In24Ti32N10O89P40", "method": "A stack is periodic, with two abrupt interfaces on InGaP₂(001), and has no native oxide, interlayer, hydrogen or fixed charge. Both of the channel's faces end in Ga and In. The insulator has just enough extra anions to take the electrons of the faces' cut bonds. The channel is an unstrained, ordered cell of eight atoms, and not a random alloy. The insulator was melted and quenched between the faces by the learned potential PET-MAD, with every mass set to 25 u, under restraints that keep the channel whole, its back bonds free of anions, the anions apart and the film unpolarised. Then r²SCAN relaxed it for up to about eight steps at one k-point, with the channel's inner planes held, and lined up the two sides by the potentials at their atoms. The insulator's edges are medians over 6 cells of the glass alone, which PET-MAD quenched and r²SCAN relaxed. They are from PBE0 with 1/ε∞ of exact exchange, in one snapshot of PET-MAD's zero-point and 300 K vibrations. The channel's edges are HSE06's at r²SCAN's lattice, with the valence edge raised as spin–orbit coupling raises r²SCAN's. The code is our DFT code, but for the channel's lattice and spin–orbit shift and the glass's ε∞, which are VASP's.", "check_against_measurements": {"summary": "This method failed its check, against internal photoemission from one group on 12 channels and photoemission from seven groups on silicon. Between channels, a change in the insulator's conduction edge over the channel's valence edge was 0.68 eV off (root mean square), where 0.5 was allowed and predicting no change gives 0.70. A change of insulator was 0.69 eV off for electrons, against 0.64, and 0.87 for holes, against 0.92. Without silica, both were about twice as far off as predicting no change. Against internal photoemission, the conduction edges of insulators other than silica lay 0.5 eV too low on silicon, on average, and 0.5 eV too high on germanium. Barriers for holes were 0.7 eV too high on average, and Al₂O₃'s and HfO₂'s on silicon 0.9 to 2.3 eV too high. Nine of the alloy channels weren't compared, SiGe among them. The channel's gap, which the barrier for electrons subtracts, is unchecked, as are the density, the permittivity and the bonds.", "properties": {}}, "caveats": ["The potential feels no long-range field, and it sets where the ions near the interface end up, and so the interface's dipole. Melting eight pairs again in r²SCAN moved their mean barriers by up to 0.7 eV, and the standard errors leave that out.", "A stack has a gap if r²SCAN gives it over 0.3 eV at its one k-point. The others are averaged in, and the mean is unsound if they are the majority.", "By our own rule, a cell is partly crystallised if its cations' strongest Bragg peak is over half a perfect crystal's. Glassy ones have 0.15 to 0.4 of it, and some lie between.", "The hybrid's gaps of these glasses can miss those of real films by about 2 eV either way. Silica's is 9.9 eV against a measured 8.9 (Afanas'ev and Stesmans, 2000)."], "this_stack": {"electron_barrier_ev": 0.557, "hole_barrier_ev": 1.946, "r2scan_gap_at_one_k_point_ev": 1.469}, "mean_of_all_stacks": {"electron_barrier_ev": 0.681, "hole_barrier_ev": 1.821, "percent_with_a_gap": 100.0}, "partly_crystallised": false, "strongest_bragg_peak_of_the_cations": 0.238, "mean_atom_of_the_channel_faces": {"bonds_to_insulator_anions": 2.188, "bonds_to_insulator_cations": 0.125, "bonds_along_the_face": 0.0, "share_with_under_four_bonds": 0.0}, "largest_force_left_ev_angstrom": 0.071, "quench_ps": 13.8, "structure_from_learned_potential": {"lattice_angstrom": [[11.355, 0.0, 0.0], [0.0, 11.355, 0.0], [0.0, 0.0, 31.635]], "sites_fractional": [["Ga", 0.0015, 0.9967, 0.4409], ["In", 0.2818, 0.2692, 0.4546], ["Ga", 0.0129, 0.5092, 0.4548], ["In", 0.2197, 0.7241, 0.4547], ["Ga", 0.5411, 0.0328, 0.4492], ["In", 0.7834, 0.277, 0.4533], ["Ga", 0.5111, 0.5083, 0.4395], ["In", 0.7644, 0.7539, 0.4504], ["P", 0.125, 0.3759, 0.4096], ["P", 0.3992, 0.1326, 0.4063], ["P", 0.1227, 0.8678, 0.4027], ["P", 0.3762, 0.6288, 0.4044], ["P", 0.6309, 0.3747, 0.4036], ["P", 0.8871, 0.1337, 0.4026], ["P", 0.6206, 0.8761, 0.4073], ["P", 0.8959, 0.6257, 0.4056], ["Ga", 0.0066, 0.2525, 0.3601], ["In", 0.2574, 0.0038, 0.3612], ["Ga", 0.0026, 0.7511, 0.3587], ["In", 0.2493, 0.4991, 0.3592], ["Ga", 0.508, 0.2539, 0.3591], ["In", 0.7511, 0.0034, 0.3599], ["Ga", 0.4992, 0.7528, 0.3612], ["In", 0.7577, 0.5069, 0.3591], ["P", 0.1144, 0.125, 0.3141], ["P", 0.3856, 0.375, 0.3141], ["P", 0.1144, 0.625, 0.3141], ["P", 0.3856, 0.875, 0.3141], ["P", 0.6144, 0.125, 0.3141], ["P", 0.8856, 0.375, 0.3141], ["P", 0.6144, 0.625, 0.3141], ["P", 0.8856, 0.875, 0.3141], ["Ga", 0.0, 0.0, 0.2692], ["In", 0.25, 0.25, 0.2692], ["Ga", 0.0, 0.5, 0.2692], ["In", 0.25, 0.75, 0.2692], ["Ga", 0.5, 0.0, 0.2692], ["In", 0.75, 0.25, 0.2692], ["Ga", 0.5, 0.5, 0.2692], ["In", 0.75, 0.75, 0.2692], ["P", 0.1144, 0.375, 0.2243], ["P", 0.3856, 0.125, 0.2243], ["P", 0.1144, 0.875, 0.2243], ["P", 0.3856, 0.625, 0.2243], ["P", 0.6144, 0.375, 0.2243], ["P", 0.8856, 0.125, 0.2243], ["P", 0.6144, 0.875, 0.2243], ["P", 0.8856, 0.625, 0.2243], ["Ga", 0.0, 0.25, 0.1795], ["In", 0.25, 0.0, 0.1795], ["Ga", 0.0, 0.75, 0.1795], ["In", 0.25, 0.5, 0.1795], ["Ga", 0.5, 0.25, 0.1795], ["In", 0.75, 0.0, 0.1795], ["Ga", 0.5, 0.75, 0.1795], ["In", 0.75, 0.5, 0.1795], ["P", 0.1144, 0.125, 0.1346], ["P", 0.3856, 0.375, 0.1346], ["P", 0.1144, 0.625, 0.1346], ["P", 0.3856, 0.875, 0.1346], ["P", 0.6144, 0.125, 0.1346], ["P", 0.8856, 0.375, 0.1346], ["P", 0.6144, 0.625, 0.1346], ["P", 0.8856, 0.875, 0.1346], ["Ga", 0.9957, 0.9988, 0.0891], ["In", 0.247, 0.2538, 0.0903], ["Ga", 0.9997, 0.5026, 0.091], ["In", 0.2461, 0.7555, 0.0868], ["Ga", 0.4961, 0.0006, 0.0896], ["In", 0.7509, 0.2482, 0.0907], ["Ga", 0.495, 0.5091, 0.0908], ["In", 0.7472, 0.7534, 0.0877], ["P", 0.1154, 0.3849, 0.0459], ["P", 0.3735, 0.1213, 0.0454], ["P", 0.1031, 0.8775, 0.0398], ["P", 0.3867, 0.6307, 0.042], ["P", 0.6127, 0.3834, 0.0507], ["P", 0.8797, 0.1197, 0.0441], ["P", 0.6121, 0.8833, 0.0432], ["P", 0.8853, 0.621, 0.0441], ["Ga", 0.9993, 0.2528, 0.0064], ["In", 0.2147, 0.0321, 0.998], ["Ga", 0.0026, 0.7317, 0.9968], ["In", 0.2474, 0.5081, 0.9985], ["Ga", 0.4937, 0.2592, 0.0107], ["In", 0.7178, 0.0314, 0.9968], ["Ga", 0.4978, 0.7635, 0.9976], ["In", 0.7697, 0.4682, 0.0047], ["Ti", 0.509, 0.3781, 0.5275], ["O", 0.7151, 0.1276, 0.5868], ["O", 0.7437, 0.4701, 0.6612], ["O", 0.3987, 0.8553, 0.9656], ["O", 0.8576, 0.433, 0.8512], ["O", 0.4162, 0.3734, 0.6777], ["O", 0.7474, 0.6436, 0.8793], ["Ti", 0.4177, 0.2159, 0.7635], ["O", 0.372, 0.6369, 0.7142], ["Ti", 0.8398, 0.5223, 0.6136], ["O", 0.3471, 0.8245, 0.4849], ["O", 0.6388, 0.7247, 0.7037], ["O", 0.9952, 0.855, 0.7031], ["O", 0.1872, 0.3492, 0.6272], ["Ti", 0.3823, 0.1577, 0.8693], ["Ti", 0.4212, 0.1339, 0.5462], ["Hf", 0.1698, 0.1535, 0.7897], ["O", 0.698, 0.9648, 0.7598], ["O", 0.2476, 0.4926, 0.9305], ["N", 0.998, 0.3154, 0.7135], ["Ti", 0.808, 0.892, 0.8145], ["N", 0.6037, 0.1791, 0.9786], ["O", 0.7759, 0.964, 0.5343], ["O", 0.2607, 0.2337, 0.7347], ["N", 0.5012, 0.5823, 0.6364], ["O", 0.3008, 0.808, 0.5669], ["Ti", 0.117, 0.5967, 0.9144], ["O", 0.6101, 0.5213, 0.8104], ["Ti", 0.4779, 0.7047, 0.6758], ["O", 0.3487, 0.7959, 0.8779], ["N", 0.5836, 0.4923, 0.7177], ["O", 0.0441, 0.3215, 0.8016], ["Hf", 0.1062, 0.1475, 0.907], ["O", 0.0237, 0.9732, 0.5452], ["Hf", 0.0873, 0.8974, 0.7537], ["O", 0.2363, 0.558, 0.574], ["O", 0.3998, 0.3626, 0.9786], ["O", 0.5015, 0.2596, 0.8901], ["Hf", 0.3923, 0.6536, 0.587], ["Ti", 0.9038, 0.8693, 0.5313], ["O", 0.9581, 0.0632, 0.9178], ["O", 0.7086, 0.758, 0.8012], ["O", 0.4329, 0.3909, 0.7685], ["O", 0.1123, 0.1112, 0.8453], ["O", 0.915, 0.404, 0.4838], ["O", 0.0735, 0.7324, 0.8871], ["O", 0.6056, 0.2994, 0.6334], ["O", 0.499, 0.5153, 0.902], ["O", 0.0455, 0.0749, 0.748], ["Ti", 0.1955, 0.6548, 0.714], ["Ti", 0.9166, 0.3298, 0.7643], ["O", 0.1121, 0.1765, 0.9749], ["O", 0.42, 0.9984, 0.5783], ["O", 0.9705, 0.5421, 0.9118], ["Ti", 0.4223, 0.8683, 0.53], ["O", 0.5972, 0.6807, 0.9618], ["O", 0.2079, 0.0632, 0.585], ["O", 0.3228, 0.0027, 0.8563], ["O", 0.231, 0.8182, 0.7226], ["N", 0.1332, 0.3195, 0.5352], ["Hf", 0.9926, 0.7845, 0.6468], ["O", 0.3019, 0.1469, 0.5075], ["Hf", 0.6408, 0.615, 0.5285], ["O", 0.4491, 0.0722, 0.7402], ["O", 0.4974, 0.0051, 0.5061], ["O", 0.9988, 0.7424, 0.5701], ["Ti", 0.8189, 0.0371, 0.8928], ["O", 0.9055, 0.7567, 0.95], ["Ti", 0.7102, 0.1089, 0.5274], ["Ti", 0.0896, 0.6718, 0.8205], ["Hf", 0.1695, 0.3152, 0.6879], ["Hf", 0.0331, 0.0384, 0.611], ["Hf", 0.9471, 0.3362, 0.5444], ["O", 0.8662, 0.6492, 0.6554], ["N", 0.0207, 0.3108, 0.8948], ["O", 0.1364, 0.889, 0.6281], ["Hf", 0.3889, 0.3871, 0.918], ["O", 0.8502, 0.8671, 0.8717], ["O", 0.4685, 0.0463, 0.9095], ["O", 0.7798, 0.4125, 0.774], ["O", 0.6711, 0.1167, 0.4676], ["O", 0.7791, 0.7265, 0.5154], ["O", 0.1013, 0.6445, 0.7633], ["Hf", 0.5914, 0.8281, 0.7572], ["N", 0.765, 0.0535, 0.8316], ["O", 0.6532, 0.4322, 0.5172], ["O", 0.8233, 0.2197, 0.5166], ["O", 0.8384, 0.3535, 0.5982], ["N", 0.7068, 0.0028, 0.931], ["O", 0.4764, 0.5265, 0.5512], ["O", 0.1209, 0.6599, 0.6661], ["Hf", 0.8476, 0.3542, 0.913], ["Ti", 0.2361, 0.3821, 0.5744], ["Ti", 0.2881, 0.9317, 0.6135], ["O", 0.8455, 0.1868, 0.7573], ["O", 0.9452, 0.879, 0.7911], ["O", 0.222, 0.4729, 0.714], ["Ti", 0.9563, 0.1558, 0.7027], ["O", 0.2435, 0.9956, 0.7707], ["O", 0.1723, 0.8116, 0.812], ["Ti", 0.748, 0.2337, 0.6243], ["O", 0.4545, 0.8416, 0.7953], ["O", 0.7322, 0.5819, 0.5834], ["O", 0.5187, 0.745, 0.5495], ["O", 0.2766, 0.2443, 0.8996], ["Ti", 0.6309, 0.59, 0.9177], ["O", 0.0769, 0.1432, 0.6642], ["O", 0.4725, 0.8569, 0.7099], ["O", 0.7563, 0.212, 0.9003], ["O", 0.0886, 0.102, 0.4713], ["O", 0.9933, 0.1797, 0.5738], ["O", 0.724, 0.4703, 0.9399], ["O", 0.6061, 0.6197, 0.4664], ["O", 0.1411, 0.5368, 0.8507], ["N", 0.0994, 0.6157, 0.4913], ["Ti", 0.0829, 0.6186, 0.55], ["O", 0.8288, 0.1567, 0.6679], ["Ti", 0.6071, 0.1419, 0.9238], ["O", 0.8877, 0.3408, 0.9765], ["Ti", 0.5682, 0.4402, 0.6588], ["O", 0.3773, 0.3011, 0.5648], ["Ti", 0.3582, 0.9227, 0.9158], ["O", 0.9768, 0.5055, 0.5714], ["O", 0.3178, 0.0012, 0.6661], ["O", 0.2229, 0.0056, 0.9324], ["Ti", 0.7138, 0.1156, 0.7822], ["Ti", 0.0212, 0.4129, 0.852], ["O", 0.9328, 0.6582, 0.8305], ["O", 0.9088, 0.9237, 0.6223], ["Hf", 0.1285, 0.1278, 0.53], ["Ti", 0.7498, 0.6035, 0.6996], ["O", 0.8197, 0.6128, 0.7482], ["Ti", 0.9005, 0.7209, 0.8952], ["Ti", 0.3224, 0.8677, 0.827], ["Hf", 0.7769, 0.5803, 0.8122], ["O", 0.1247, 0.645, 0.9725], ["O", 0.3879, 0.781, 0.6368], ["O", 0.5957, 0.2357, 0.7782], ["O", 0.4268, 0.3934, 0.4767], ["Ti", 0.3919, 0.4696, 0.7203], ["N", 0.3439, 0.1974, 0.8128], ["O", 0.558, 0.2124, 0.5337], ["Ti", 0.3486, 0.9573, 0.7191], ["Ti", 0.6057, 0.4122, 0.7698], ["O", 0.9214, 0.8814, 0.4738]]}, "structure_after_r2scan": {"lattice_angstrom": [[11.355, 0.0, 0.0], [0.0, 11.355, 0.0], [0.0, 0.0, 31.635]], "sites_fractional": [["Ga", 0.9933, 0.9906, 0.4434], ["In", 0.2737, 0.2666, 0.4541], ["Ga", 0.0082, 0.5039, 0.4533], ["In", 0.2135, 0.7205, 0.4545], ["Ga", 0.5343, 0.0258, 0.4479], ["In", 0.7761, 0.2756, 0.4522], ["Ga", 0.5057, 0.509, 0.4384], ["In", 0.7707, 0.7608, 0.4525], ["P", 0.1204, 0.372, 0.4084], ["P", 0.3944, 0.1315, 0.4061], ["P", 0.117, 0.8664, 0.4035], ["P", 0.3717, 0.6303, 0.4038], ["P", 0.6254, 0.3733, 0.4031], ["P", 0.8845, 0.1312, 0.4032], ["P", 0.619, 0.8708, 0.4073], ["P", 0.8922, 0.626, 0.4058], ["Ga", 0.0037, 0.2492, 0.36], ["In", 0.2539, 0.0011, 0.3617], ["Ga", 0.0005, 0.7492, 0.3587], ["In", 0.2472, 0.4969, 0.3593], ["Ga", 0.5048, 0.2515, 0.3589], ["In", 0.7485, 0.0013, 0.3604], ["Ga", 0.4982, 0.7511, 0.3608], ["In", 0.7555, 0.5054, 0.3594], ["P", 0.1144, 0.125, 0.3141], ["P", 0.3856, 0.375, 0.3141], ["P", 0.1144, 0.625, 0.3141], ["P", 0.3856, 0.875, 0.3141], ["P", 0.6144, 0.125, 0.3141], ["P", 0.8856, 0.375, 0.3141], ["P", 0.6144, 0.625, 0.3141], ["P", 0.8856, 0.875, 0.3141], ["Ga", 0.0, 0.0, 0.2692], ["In", 0.25, 0.25, 0.2692], ["Ga", 0.0, 0.5, 0.2692], ["In", 0.25, 0.75, 0.2692], ["Ga", 0.5, 0.0, 0.2692], ["In", 0.75, 0.25, 0.2692], ["Ga", 0.5, 0.5, 0.2692], ["In", 0.75, 0.75, 0.2692], ["P", 0.1144, 0.375, 0.2243], ["P", 0.3856, 0.125, 0.2243], ["P", 0.1144, 0.875, 0.2243], ["P", 0.3856, 0.625, 0.2243], ["P", 0.6144, 0.375, 0.2243], ["P", 0.8856, 0.125, 0.2243], ["P", 0.6144, 0.875, 0.2243], ["P", 0.8856, 0.625, 0.2243], ["Ga", 0.0, 0.25, 0.1795], ["In", 0.25, 0.0, 0.1795], ["Ga", 0.0, 0.75, 0.1795], ["In", 0.25, 0.5, 0.1795], ["Ga", 0.5, 0.25, 0.1795], ["In", 0.75, 0.0, 0.1795], ["Ga", 0.5, 0.75, 0.1795], ["In", 0.75, 0.5, 0.1795], ["P", 0.1144, 0.125, 0.1346], ["P", 0.3856, 0.375, 0.1346], ["P", 0.1144, 0.625, 0.1346], ["P", 0.3856, 0.875, 0.1346], ["P", 0.6144, 0.125, 0.1346], ["P", 0.8856, 0.375, 0.1346], ["P", 0.6144, 0.625, 0.1346], ["P", 0.8856, 0.875, 0.1346], ["Ga", 0.9961, 0.9974, 0.0884], ["In", 0.2477, 0.2524, 0.0901], ["Ga", 0.9997, 0.502, 0.0905], ["In", 0.2468, 0.7538, 0.0865], ["Ga", 0.497, 0.9994, 0.0893], ["In", 0.7517, 0.2469, 0.0904], ["Ga", 0.4959, 0.5077, 0.0904], ["In", 0.7474, 0.7528, 0.0876], ["P", 0.1152, 0.3827, 0.0452], ["P", 0.3745, 0.12, 0.0446], ["P", 0.1029, 0.874, 0.0387], ["P", 0.3861, 0.6278, 0.0409], ["P", 0.6128, 0.3811, 0.0497], ["P", 0.8786, 0.1174, 0.0428], ["P", 0.6132, 0.8825, 0.0421], ["P", 0.8826, 0.6182, 0.0432], ["Ga", 0.9999, 0.2501, 0.0054], ["In", 0.2162, 0.0289, 0.9975], ["Ga", 0.9994, 0.7283, 0.9953], ["In", 0.2464, 0.5041, 0.9968], ["Ga", 0.4938, 0.2578, 0.0091], ["In", 0.7162, 0.031, 0.9943], ["Ga", 0.4988, 0.7601, 0.997], ["In", 0.7693, 0.4642, 0.0027], ["Ti", 0.5013, 0.3763, 0.5242], ["O", 0.6845, 0.1257, 0.5837], ["O", 0.7355, 0.4644, 0.6607], ["O", 0.4019, 0.8526, 0.9642], ["O", 0.8652, 0.426, 0.8471], ["O", 0.409, 0.3513, 0.6785], ["O", 0.7407, 0.6341, 0.8786], ["Ti", 0.4087, 0.2027, 0.7611], ["O", 0.3587, 0.6193, 0.7139], ["Ti", 0.8275, 0.5113, 0.6126], ["O", 0.3368, 0.8242, 0.4859], ["O", 0.6287, 0.7099, 0.7042], ["O", 0.9819, 0.8634, 0.6963], ["O", 0.1793, 0.3393, 0.6257], ["Ti", 0.3804, 0.15, 0.8679], ["Ti", 0.4166, 0.1308, 0.544], ["Hf", 0.1636, 0.1369, 0.7885], ["O", 0.6783, 0.9483, 0.7606], ["O", 0.2372, 0.4808, 0.9285], ["N", 0.9837, 0.2961, 0.7076], ["Ti", 0.7968, 0.8792, 0.8133], ["N", 0.6024, 0.1785, 0.976], ["O", 0.767, 0.9626, 0.5336], ["O", 0.251, 0.2205, 0.7338], ["N", 0.4895, 0.5607, 0.6368], ["O", 0.2935, 0.8021, 0.5681], ["Ti", 0.0992, 0.5771, 0.9146], ["O", 0.6074, 0.5075, 0.8104], ["Ti", 0.4684, 0.6857, 0.6753], ["O", 0.3355, 0.7863, 0.8789], ["N", 0.5748, 0.4777, 0.7179], ["O", 0.0321, 0.2903, 0.7951], ["Hf", 0.1043, 0.1389, 0.9067], ["O", 0.0176, 0.9702, 0.5444], ["Hf", 0.0742, 0.8834, 0.7503], ["O", 0.2302, 0.5495, 0.5732], ["O", 0.3971, 0.3588, 0.977], ["O", 0.4975, 0.2556, 0.8877], ["Hf", 0.3863, 0.6451, 0.5866], ["Ti", 0.8939, 0.8655, 0.5379], ["O", 0.9567, 0.0534, 0.9165], ["O", 0.6995, 0.7431, 0.8004], ["O", 0.4221, 0.3797, 0.7683], ["O", 0.1113, 0.1006, 0.8451], ["O", 0.9102, 0.3991, 0.4826], ["O", 0.0645, 0.714, 0.8866], ["O", 0.6233, 0.269, 0.6495], ["O", 0.4901, 0.5117, 0.9009], ["O", 0.0375, 0.0614, 0.7465], ["Ti", 0.1828, 0.6381, 0.7129], ["Ti", 0.9012, 0.3036, 0.7584], ["O", 0.1117, 0.172, 0.9738], ["O", 0.4058, 0.9951, 0.5765], ["O", 0.947, 0.5381, 0.9158], ["Ti", 0.4145, 0.865, 0.531], ["O", 0.5962, 0.675, 0.9612], ["O", 0.1928, 0.0599, 0.5862], ["O", 0.3247, 0.9922, 0.8543], ["O", 0.216, 0.8017, 0.7205], ["N", 0.127, 0.3165, 0.5342], ["Hf", 0.9843, 0.7738, 0.6428], ["O", 0.2957, 0.142, 0.5067], ["Hf", 0.633, 0.6129, 0.5271], ["O", 0.4374, 0.0568, 0.739], ["O", 0.4952, 0.9997, 0.5057], ["O", 0.0033, 0.7296, 0.5689], ["Ti", 0.8181, 0.0342, 0.8903], ["O", 0.9011, 0.7583, 0.949], ["Ti", 0.6983, 0.1039, 0.5237], ["Ti", 0.0768, 0.6606, 0.8202], ["Hf", 0.1595, 0.2956, 0.6854], ["Hf", 0.0093, 0.0314, 0.6096], ["Hf", 0.9371, 0.3304, 0.5431], ["O", 0.8561, 0.6422, 0.6532], ["N", 0.0196, 0.3032, 0.8933], ["O", 0.1204, 0.8852, 0.6258], ["Hf", 0.3825, 0.3808, 0.9166], ["O", 0.8442, 0.8623, 0.8698], ["O", 0.4682, 0.0424, 0.9074], ["O", 0.7713, 0.3931, 0.7709], ["O", 0.6671, 0.1086, 0.4645], ["O", 0.7731, 0.7237, 0.5174], ["O", 0.089, 0.6336, 0.7622], ["Hf", 0.5769, 0.8085, 0.7583], ["N", 0.7623, 0.0481, 0.828], ["O", 0.6454, 0.4302, 0.5135], ["O", 0.8116, 0.216, 0.5153], ["O", 0.8228, 0.3421, 0.5969], ["N", 0.7046, 1.0, 0.928], ["O", 0.4692, 0.5225, 0.5492], ["O", 0.1058, 0.6495, 0.6651], ["Hf", 0.8485, 0.3557, 0.9117], ["Ti", 0.2314, 0.3748, 0.5736], ["Ti", 0.2728, 0.9287, 0.6116], ["O", 0.8276, 0.1632, 0.747], ["O", 0.9271, 0.8684, 0.7851], ["O", 0.2086, 0.4569, 0.7119], ["Ti", 0.9566, 0.1306, 0.6989], ["O", 0.2312, 0.9777, 0.769], ["O", 0.1575, 0.8005, 0.8119], ["Ti", 0.7482, 0.2111, 0.6226], ["O", 0.4405, 0.8191, 0.7963], ["O", 0.72, 0.5704, 0.5825], ["O", 0.5104, 0.7401, 0.5494], ["O", 0.2734, 0.2365, 0.8978], ["Ti", 0.624, 0.5824, 0.9171], ["O", 0.0862, 0.1281, 0.6646], ["O", 0.4583, 0.8373, 0.7111], ["O", 0.7581, 0.21, 0.8978], ["O", 0.0825, 0.099, 0.4717], ["O", 0.9818, 0.1743, 0.572], ["O", 0.7138, 0.4597, 0.9387], ["O", 0.5986, 0.6201, 0.4656], ["O", 0.1212, 0.5191, 0.8486], ["N", 0.0974, 0.6062, 0.4901], ["Ti", 0.0778, 0.6035, 0.5486], ["O", 0.8615, 0.1103, 0.651], ["Ti", 0.6074, 0.1413, 0.9212], ["O", 0.8885, 0.3367, 0.9746], ["Ti", 0.5622, 0.4195, 0.6622], ["O", 0.3735, 0.2949, 0.5637], ["Ti", 0.3573, 0.9171, 0.9146], ["O", 0.9649, 0.4962, 0.5704], ["O", 0.3096, 0.9859, 0.665], ["O", 0.2236, 0.0002, 0.9315], ["Ti", 0.7005, 0.1004, 0.7791], ["Ti", 0.022, 0.384, 0.8451], ["O", 0.9203, 0.6604, 0.8287], ["O", 0.8932, 0.8957, 0.6074], ["Hf", 0.122, 0.1235, 0.5304], ["Ti", 0.7442, 0.5957, 0.6981], ["O", 0.8152, 0.5983, 0.747], ["Ti", 0.8914, 0.7145, 0.8953], ["Ti", 0.3102, 0.854, 0.8277], ["Hf", 0.773, 0.5681, 0.8105], ["O", 0.1161, 0.6339, 0.9711], ["O", 0.3839, 0.765, 0.6368], ["O", 0.585, 0.2227, 0.7764], ["O", 0.4175, 0.3937, 0.4741], ["Ti", 0.3761, 0.4524, 0.7196], ["N", 0.3373, 0.184, 0.811], ["O", 0.5484, 0.212, 0.5267], ["Ti", 0.3377, 0.9407, 0.7182], ["Ti", 0.5959, 0.3982, 0.7702], ["O", 0.9152, 0.8769, 0.4767]]}, "definitions": "The barrier for holes is the channel's valence edge less the insulator's, and that for electrons is the insulator's conduction edge less the channel's. By our own rule, the glass's valence edge passes over one filled level for every 20 anions, which in oxides usually puts it 0.2 to 0.7 eV under the highest, and with nitrogen can put it further. Its conduction edge passes over up to as many empty levels that are spread over fewer than ten atoms.", "run_times": ["r²SCAN and HSE06 on the channel's crystal in our DFT code (8 atoms): 85 s on 16 vCPUs (Intel Xeon).", "melt, quench and vibrations of the glass with PET-MAD, 6 runs (105 atoms): 2,094 to 2,647 s each on 4 vCPUs (AMD EPYC).", "r²SCAN relaxation of the glass in our DFT code, 6 runs (105 atoms): 173 to 1,359 s each on 16 vCPUs (AMD EPYC, Intel Xeon).", "levels of the glass in our DFT code, once with HSE06 and twice with dielectric-dependent PBE0, 6 runs (105 atoms): 289 to 811 s each on 16 vCPUs (AMD EPYC, Intel Xeon).", "melt and quench of the insulator on the channel with PET-MAD, 10 runs (233 atoms): 1,089 to 1,307 s each on 16 vCPUs (AMD EPYC).", "r²SCAN relaxation of the stack in our DFT code, 10 runs (233 atoms): 223 to 897 s each on 16 vCPUs (AMD EPYC, Intel Xeon)."]}